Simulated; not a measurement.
{"formula": "Cu3SbSe4", "space_group": "I-42m", "property": "phonon spectrum", "method": {"name": "harmonic phonons by finite displacements in r²SCAN", "program": "The DFT code for the forces and phonopy 4.13 for the interpolation, with our own scripts for the force constants and sums", "known_error": "In our tests on crystals that r²SCAN makes metals without moments, the entropy at 298 K was typically 2% from the measured one and at worst 13% too low (13 crystals), the highest optical frequency at Γ, without any longitudinal shift, typically 4% and at worst 14% (14), and the zone's boundary wasn't tested."}, "notes": ["The force constants are from frozen waves at 4 distinct wavevectors, on a superlattice that is at least 11 Å across.", "The electrons are smeared by 0.15 eV, which weakens any anomaly that comes from the Fermi surface.", "The sums over the modes are given whether or not the crystal survives to each temperature, and leave out anharmonicity, thermal expansion and the electrons' part.", "The k-points can move a metal's low modes far: in our tests a denser mesh raised one by half in one metal, and made a large imaginary one real in another.", "An instability that the Fermi surface causes between the calculated wavevectors could be missed, as could a weak one to a uniform strain.", "The Debye temperature is that of a Debye spectrum with the same mean frequency, and can lie far from the usual one, which rests on the sound waves.", "The dispersion's lines are in the reciprocal axes of the conventional cell, and run from Γ up to the wave that doubles the primitive cell. A point with * is interpolated, which is least sure for the lowest branches, and can make a real mode imaginary.", "Wavevectors q are in the reciprocal axes of the conventional cell.", "The values leave out spin–orbit coupling.", "The remaining notes are on the crystal's structure and ground state.", "r²SCAN puts Cu's and Ag's filled d levels too high, so such a compound's gap is typically 0.6 to 1.1 eV too narrow, and can close."], "caution": "Some of these results are doubtful; see the notes after them.", "values": {"has_imaginary_modes": false, "highest_frequency_cm-1": 213, "optical_frequencies_at_gamma_cm-1": [60, 60, 72, 76, 76, 81, 143, 143, 146, 149, 173, 180, 181, 181, 181, 191, 191, 197, 197, 201, 206], "frequencies_at_zone_boundary_cm-1": {"q = (0, 0, 1)": [40, 40, 56, 56, 60, 60, 66, 66, 97, 110, 145, 145, 166, 172, 182, 182, 186, 187, 188, 188, 195, 205, 205, 213], "q = (1/2, 1/2, 0)": [44, 46, 47, 49, 49, 56, 64, 81, 119, 121, 122, 146, 163, 173, 182, 183, 185, 186, 187, 191, 191, 199, 204, 207], "q = (1/2, 0, 1/2)": [51, 52, 58, 61, 65, 69, 78, 81, 107, 114, 135, 141, 153, 173, 180, 180, 184, 187, 190, 191, 196, 197, 207, 212]}, "dispersion_cm-1": {"(ζ, 0, 0)": {"ζ = 0": [0, 0, 0, 60, 60, 72, 76, 76, 81, 143, 143, 146, 149, 173, 180, 181, 181, 181, 191, 191, 197, 197, 201, 206], "ζ = 1/4*": [30, 35, 54, 63, 64, 68, 71, 76, 82, 136, 138, 145, 152, 176, 177, 179, 183, 184, 192, 192, 196, 199, 204, 205], "ζ = 1/2*": [51, 53, 55, 56, 70, 75, 75, 80, 102, 121, 130, 143, 153, 173, 180, 181, 183, 186, 191, 191, 196, 199, 206, 212], "ζ = 3/4*": [47, 53, 57, 58, 61, 69, 69, 70, 103, 115, 136, 145, 159, 175, 178, 182, 183, 185, 188, 194, 194, 202, 210, 211], "ζ = 1": [40, 40, 56, 56, 60, 60, 66, 66, 97, 110, 145, 145, 166, 172, 182, 182, 186, 187, 188, 188, 195, 205, 205, 213]}, "(ζ, ζ, 0)": {"ζ = 0": [0, 0, 0, 60, 60, 72, 76, 76, 81, 143, 143, 146, 149, 173, 180, 181, 181, 181, 191, 191, 197, 197, 201, 206], "ζ = 1/8*": [20, 23, 41, 61, 65, 68, 73, 77, 81, 139, 141, 146, 152, 176, 178, 179, 182, 184, 190, 193, 196, 200, 202, 205], "ζ = 1/4*": [35, 44, 59, 59, 62, 71, 74, 75, 79, 130, 138, 145, 156, 174, 179, 179, 184, 188, 188, 193, 194, 202, 202, 204], "ζ = 3/8*": [44, 49, 52, 55, 57, 60, 61, 80, 103, 124, 131, 146, 160, 173, 181, 181, 185, 187, 189, 191, 192, 200, 202, 207], "ζ = 1/2": [44, 46, 47, 49, 49, 56, 64, 81, 119, 121, 122, 146, 163, 173, 182, 183, 185, 186, 187, 191, 191, 199, 204, 207]}, "(0, 0, ζ)": {"ζ = 0": [0, 0, 0, 60, 60, 72, 76, 76, 81, 143, 143, 146, 149, 173, 180, 181, 181, 181, 191, 191, 197, 197, 201, 206], "ζ = 1/4*": [15, 15, 29, 60, 60, 70, 75, 75, 78, 143, 143, 143, 151, 175, 180, 181, 181, 181, 191, 191, 198, 198, 200, 207], "ζ = 1/2*": [29, 29, 56, 58, 58, 66, 71, 71, 71, 135, 144, 144, 156, 178, 179, 181, 181, 183, 190, 190, 199, 201, 201, 210], "ζ = 3/4*": [38, 38, 56, 56, 62, 63, 67, 67, 81, 122, 145, 145, 162, 175, 181, 181, 184, 186, 189, 189, 197, 204, 204, 212], "ζ = 1": [40, 40, 56, 56, 60, 60, 66, 66, 97, 110, 145, 145, 166, 172, 182, 182, 186, 187, 188, 188, 195, 205, 205, 213]}}, "density_of_states": {"bin_width_cm-1": 20, "percent_of_modes": [0, 2, 14, 17, 2, 3, 7, 8, 9, 26, 11]}, "mean_frequency_cm-1": 134, "mean_frequency_by_element_cm-1": {"Cu": 122, "Sb": 129, "Se": 145}, "debye_temperature_of_the_mean_frequency_K": 258, "widest_gap_cm-1": 6, "branch_groups": [{"branches": 13, "range_cm-1": [0, 166], "kinetic_energy_percent": {"Cu": 48, "Se": 40, "Sb": 13}}, {"branches": 11, "range_cm-1": [172, 213], "kinetic_energy_percent": {"Se": 62, "Cu": 26, "Sb": 12}}], "zero_point_energy_meV_per_atom": 25.0, "vibrational_free_energy_meV_per_atom": {"50 K": 24, "100 K": 18, "200 K": -6, "298 K": -42, "600 K": -195, "1000 K": -458}, "vibrational_entropy_J_per_K_mol_atoms": {"50 K": 6.0, "100 K": 15.7, "200 K": 30.1, "298 K": 39.5, "600 K": 56.5, "1000 K": 69.2}, "isochoric_heat_capacity_J_per_K_mol_atoms": {"50 K": 9.8, "100 K": 18.0, "200 K": 22.8, "298 K": 23.9, "600 K": 24.7, "1000 K": 24.9}, "isochoric_specific_heat_at_298_K_J_per_g_K": 0.305, "mean_on_site_force_constant_N_per_m": {"Cu": 67, "Sb": 152, "Se": 114}, "rms_displacement_along_one_axis_at_298_K_Å": {"Cu": 0.132, "Sb": 0.101, "Se": 0.109}, "rms_displacement_along_one_axis_at_0_K_Å": {"Cu": 0.053, "Sb": 0.039, "Se": 0.044}, "rms_displacement_by_axis_at_298_K_Å": {"Cu": {"c": 0.133, "perpendicular to c": 0.131}, "Sb": {"c": 0.1, "perpendicular to c": 0.102}, "Se": {"c": 0.108, "perpendicular to c": 0.109}}}, "measured": ["Measured: Debye temperature 238 K (polycrystal, 96.6% dense, from elastic constants, from sound velocities measured at room temperature).", "Measured: heat capacity 201 J/(mol K) (298 K).", "Measured: heat capacity 201 J/(mol K), or 25.1 J/(K·mol of atoms) (298 K).", "Measured: standard entropy 358 J/(mol K) (298 K, EMF)."], "structure": {"cell": {"a": 5.665, "c": 11.284}, "sites": [["Cu", "2a", 0, 0, 0], ["Cu", "4d", 0, 0.5, 0.25], ["Sb", "2b", 0, 0, 0.5], ["Se", "8i", 0.2343, 0.2343, 0.1336]], "relaxed_in": "r²SCAN", "starting_structure": "a measured one from the Crystallography Open Database"}, "ground_state": {"method": "r²SCAN", "program": "dft", "energy_above_hull_meV_per_atom": 0, "magnetic_order": "none"}, "notes_on_the_results": {"notes": ["The zone's boundary is listed only where a wave doubles the cell. The softest mode there has 52% of its kinetic energy on Se and 44% on Cu, and moves the atoms mostly perpendicular to c. Cu moves furthest.", "It's calculated as a metal, without LO–TO splitting, so if the real crystal has a gap, the top of each band of modes may be too low.", "The remaining notes are on the crystal's structure and ground state.", "Learned potentials relaxed some other structures of this formula and put them higher, and DFT didn't calculate them, so one may still be lower."]}, "run_times": {"this_property": ["r²SCAN single point (8 atoms, 576 k-points): 24 s on 4 vCPUs (AMD EPYC).", "r²SCAN single point, 34 runs: from 23 s (8 atoms, 576 k-points) to 77 s (16 atoms, 288 k-points) on 16 vCPUs (AMD EPYC), summing to 28 min.", "phonopy, phonon spectrum and thermal properties from given force constants (8 atoms): 1 s on 4 vCPUs (AMD EPYC).", "phonopy, phonon density of states from given force constants (8 atoms): 1 s on 4 vCPUs (AMD EPYC).", "phonopy, phonon dispersion from given force constants (8 atoms): 1 s on 4 vCPUs (AMD EPYC).", "Together these used 7.6 vCPU-hours."]}}